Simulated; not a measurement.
{"series": "On NiCl₂(10-14) with one added NiCl₂ unit, one Ni atom takes 2 of an anionic ligand in exchange for the surface's halide", "what_changes": "the ligand", "about": "These values are gathered from the members' own records, and the series may have further members that aren't given here. A pair of members is compared in the methods that have both. The methods disagree on it if two put it in opposite orders, each by more than any stated margin, and it's otherwise too close to tell if one is within that margin. Signs are counted likewise. A percentage is null where the mean size is within the margin. Agreement between methods doesn't show that they're right.", "quantities": [{"quantity": "the energy to take up the last ligand from its acid, in eV", "methods_and_checks": ["A model of a step in thermal atomic layer etching. Materials and reagents are varied systematically, so this pair needn't be a known or workable etch. Each value is the energy of its equation's right side less the left, so a large positive one is a very unfavourable step. What isn't in square brackets is a gas. Each gas is the one written molecule, though some would condense or form dimers, as those of Al and Ga do strongly. Plane-wave PAW DFT, with no zero-point terms. Learned potentials proposed the structures, r²SCAN+rVV10 converged them, and any other method is a single point on those. RPBE has no dispersion term, so can put a state that dispersion binds, as it does a large adsorbed molecule, far too high. This sort missed our check against the temperatures at which chlorosilanes and TiCl₄ begin to etch fluoride powders, which tests only an order. Over 17 cases, the energy of an atom's whole removal from one flat face in r²SCAN+rVV10 put 28 of 38 like pairs (74%) in the measured order, where the mark was 75% and chance gives 50%. Those cases rest on seven slabs, and no other ligand or sort of surface was tested. With two or more ligands on the atom, one search alone can miss a far lower form. "], "members": [{"member": "Br", "note": "[Ni with 1 Br] + HBr → [Ni with 2 Br] + HCl. It starts from a rebuilt surface, 0.07 eV below the prepared one in r²SCAN+rVV10, in which the Ni atom has moved 2.9 Å and has 4 Cl as neighbours. RPBE and rev-vdW-DF2 are less sure here.", "r²SCAN+rVV10": -0.17, "HSE06-D3(BJ)": -0.23, "ωB97M-V": -0.17}, {"member": "CH₃", "note": "[Ni with 1 CH₃] + CH₄ → [Ni with 2 CH₃] + HCl. It starts from a rebuilt surface, 0.07 eV below the prepared one in r²SCAN+rVV10, in which the Ni atom has moved 2.9 Å and has 4 Cl as neighbours. In r²SCAN+rVV10 another spin of the surface lies within 0.3 eV, which the other methods didn't calculate and may prefer. With 1 CH₃, the Ni atom has moved 2.6 Å from its place in the rebuilt surface. With 2 CH₃, the Ni atom has moved 2.1 Å from its place in the rebuilt surface. HSE06-D3(BJ) and rev-vdW-DF2 are less sure here.", "r²SCAN+rVV10": 1.41, "HSE06-D3(BJ)": 1.46, "rev-vdW-DF2": 1.23, "RPBE": 1.21}, {"member": "C₂H₅", "note": "[Ni with 1 C₂H₅] + C₂H₆ → [Ni with 2 C₂H₅] + HCl. It starts from a rebuilt surface, 0.07 eV below the prepared one in r²SCAN+rVV10, in which the Ni atom has moved 2.9 Å and has 4 Cl as neighbours. With 1 C₂H₅, the Ni atom has moved 3.2 Å from its place in the rebuilt surface. With 2 C₂H₅, the Ni atom has moved 2.0 Å from its place in the rebuilt surface. rev-vdW-DF2 is less sure here.", "r²SCAN+rVV10": 1.68, "HSE06-D3(BJ)": 1.85, "rev-vdW-DF2": 1.47, "RPBE": 1.61}, {"member": "H", "note": "[Ni with 1 H] + H₂ → [Ni with 2 H] + HCl. It starts from a rebuilt surface, 0.07 eV below the prepared one in r²SCAN+rVV10, in which the Ni atom has moved 2.9 Å and has 4 Cl as neighbours. In r²SCAN+rVV10 another spin of the surface lies within 0.3 eV, which the other methods didn't calculate and may prefer. With 1 H, the Ni atom has moved 2.5 Å from its place in the rebuilt surface. HSE06-D3(BJ), RPBE and rev-vdW-DF2 are less sure here. Its own record lists a doubt.", "r²SCAN+rVV10": 0.66, "HSE06-D3(BJ)": 1.0, "rev-vdW-DF2": 0.73, "RPBE": 0.61}, {"member": "I", "note": "[Ni with 1 I] + HI → [Ni with 2 I] + HCl. It starts from a rebuilt surface, 0.07 eV below the prepared one in r²SCAN+rVV10, in which the Ni atom has moved 2.9 Å and has 4 Cl as neighbours. With 1 I, the Ni atom has moved 2.9 Å from its place in the rebuilt surface. With 2 I, the Ni atom has moved 3.6 Å from its place in the rebuilt surface. HSE06-D3(BJ), RPBE and rev-vdW-DF2 are less sure here.", "r²SCAN+rVV10": -0.19, "rev-vdW-DF2": -0.36, "RPBE": -0.09, "ωB97M-V": -0.06}, {"member": "Me₂amd", "note": "[Ni with 1 Me₂amd] + H(Me₂amd) → [Ni with 2 Me₂amd] + HCl. It starts from a rebuilt surface, 0.07 eV below the prepared one in r²SCAN+rVV10, in which the Ni atom has moved 2.9 Å and has 4 Cl as neighbours. In r²SCAN+rVV10 another spin of the surface lies within 0.3 eV, which the other methods didn't calculate and may prefer. With 2 Me₂amd, the Ni atom has moved 3.6 Å from its place in the rebuilt surface. The Ni ion's spin changes, on which methods differ much. Me₂amd is N,N'-dimethylacetamidinate. rev-vdW-DF2 is less sure here.", "r²SCAN+rVV10": -0.08, "HSE06-D3(BJ)": 0.2, "rev-vdW-DF2": -0.72, "RPBE": 0.33}, {"member": "NMe₂", "note": "[Ni with 1 NMe₂] + HNMe₂ → [Ni with 2 NMe₂] + HCl. It starts from a rebuilt surface, 0.07 eV below the prepared one in r²SCAN+rVV10, in which the Ni atom has moved 2.9 Å and has 4 Cl as neighbours. With 1 NMe₂, the Ni atom has moved 3.4 Å from its place in the rebuilt surface. With 2 NMe₂, the Ni atom has moved 3.4 Å from its place in the rebuilt surface. NMe₂ is dimethylamide. RPBE and rev-vdW-DF2 are less sure here. Its own record lists a doubt.", "r²SCAN+rVV10": 0.57, "HSE06-D3(BJ)": 0.61, "RPBE": 0.9}, {"member": "OCH₃", "note": "[Ni with 1 OCH₃] + CH₃OH → [Ni with 2 OCH₃] + HCl. It starts from a rebuilt surface, 0.07 eV below the prepared one in r²SCAN+rVV10, in which the Ni atom has moved 2.9 Å and has 4 Cl as neighbours. With 2 OCH₃, a form with a ligand on a neighbouring atom may lie lower. RPBE and rev-vdW-DF2 are less sure here.", "r²SCAN+rVV10": 0.3, "HSE06-D3(BJ)": 0.44, "rev-vdW-DF2": 0.27, "RPBE": 0.46}, {"member": "acac", "note": "[Ni with 1 acac] + Hacac → [Ni with 2 acac] + HCl. It starts from a rebuilt surface, 0.07 eV below the prepared one in r²SCAN+rVV10, in which the Ni atom has moved 2.9 Å and has 4 Cl as neighbours. With 1 acac, the Ni atom has moved 3.9 Å from its place in the rebuilt surface. With 2 acac, a form with a ligand on a neighbouring atom may lie lower. With 2 acac, the Ni atom has moved 3.7 Å from its place in the rebuilt surface. acac is acetylacetonate. HSE06-D3(BJ) and rev-vdW-DF2 are less sure here.", "HSE06-D3(BJ)": -0.09, "rev-vdW-DF2": -0.02, "RPBE": 0.74, "ωB97M-V": -0.36}, {"member": "hfac", "note": "[Ni with 1 hfac] + Hhfac → [Ni with 2 hfac] + HCl. It starts from a rebuilt surface, 0.07 eV below the prepared one in r²SCAN+rVV10, in which the Ni atom has moved 2.9 Å and has 4 Cl as neighbours. hfac is hexafluoroacetylacetonate. HSE06-D3(BJ) and rev-vdW-DF2 are less sure here. Its own record lists a doubt.", "HSE06-D3(BJ)": -0.07, "rev-vdW-DF2": -0.06, "RPBE": 0.57, "ωB97M-V": -0.39}]}, {"quantity": "the energy for the atom to leave with its ligands, in eV", "methods_and_checks": ["A model of a step in thermal atomic layer etching. Materials and reagents are varied systematically, so this pair needn't be a known or workable etch. Each value is the energy of its equation's right side less the left, so a large positive one is a very unfavourable step. What isn't in square brackets is a gas. Each gas is the one written molecule, though some would condense or form dimers, as those of Al and Ga do strongly. Plane-wave PAW DFT, with no zero-point terms. Learned potentials proposed the structures, r²SCAN+rVV10 converged them, and any other method is a single point on those. RPBE has no dispersion term, so can put a state that dispersion binds, as it does a large adsorbed molecule, far too high. This sort missed our check against the temperatures at which chlorosilanes and TiCl₄ begin to etch fluoride powders, which tests only an order. Over 17 cases, the energy of an atom's whole removal from one flat face in r²SCAN+rVV10 put 28 of 38 like pairs (74%) in the measured order, where the mark was 75% and chance gives 50%. Those cases rest on seven slabs, and no other ligand or sort of surface was tested. With two or more ligands on the atom, one search alone can miss a far lower form. "], "members": [{"member": "Br", "note": "[Ni with 2 Br] → [vacancy] + NiBr₂. It starts from a rebuilt surface, 0.07 eV below the prepared one in r²SCAN+rVV10, in which the Ni atom has moved 2.9 Å and has 4 Cl as neighbours. RPBE and rev-vdW-DF2 are less sure here.", "r²SCAN+rVV10": 1.58, "rev-vdW-DF2": 1.16, "RPBE": 0.09, "ωB97M-V": 1.56}, {"member": "CH₃", "note": "[Ni with 2 CH₃] → [vacancy] + Ni(CH₃)₂. It starts from a rebuilt surface, 0.07 eV below the prepared one in r²SCAN+rVV10, in which the Ni atom has moved 2.9 Å and has 4 Cl as neighbours. With 2 CH₃, the Ni atom has moved 2.1 Å from its place in the rebuilt surface. In r²SCAN+rVV10 another spin of Ni(CH₃)₂ lies within 0.3 eV, which the other methods didn't calculate and may prefer. rev-vdW-DF2 is less sure here.", "r²SCAN+rVV10": 1.95, "HSE06-D3(BJ)": 1.55, "rev-vdW-DF2": 1.83, "RPBE": 1.05}, {"member": "C₂H₅", "note": "[Ni with 2 C₂H₅] → [vacancy] + Ni(C₂H₅)₂. It starts from a rebuilt surface, 0.07 eV below the prepared one in r²SCAN+rVV10, in which the Ni atom has moved 2.9 Å and has 4 Cl as neighbours. With 2 C₂H₅, the Ni atom has moved 2.0 Å from its place in the rebuilt surface. rev-vdW-DF2 is less sure here.", "r²SCAN+rVV10": 1.56, "HSE06-D3(BJ)": 1.27, "rev-vdW-DF2": 1.53, "RPBE": 0.6}, {"member": "H", "note": "[Ni with 2 H] → [vacancy] + NiH₂. It starts from a rebuilt surface, 0.07 eV below the prepared one in r²SCAN+rVV10, in which the Ni atom has moved 2.9 Å and has 4 Cl as neighbours. In r²SCAN+rVV10 another spin of the surface lies within 0.3 eV, which the other methods didn't calculate and may prefer. In r²SCAN+rVV10 another spin of NiH₂ lies within 0.3 eV, which the other methods didn't calculate and may prefer. RPBE and rev-vdW-DF2 are less sure here. Its own record lists a doubt.", "r²SCAN+rVV10": 2.52, "rev-vdW-DF2": 3.01, "RPBE": 2.29}, {"member": "I", "note": "[Ni with 2 I] → [vacancy] + NiI₂. It starts from a rebuilt surface, 0.07 eV below the prepared one in r²SCAN+rVV10, in which the Ni atom has moved 2.9 Å and has 4 Cl as neighbours. With 2 I, the Ni atom has moved 3.6 Å from its place in the rebuilt surface. rev-vdW-DF2 is less sure here.", "r²SCAN+rVV10": 1.48, "HSE06-D3(BJ)": 1.53, "rev-vdW-DF2": 1.26, "RPBE": 0.08, "ωB97M-V": 1.43}, {"member": "Me₂amd", "note": "[Ni with 2 Me₂amd] → [vacancy] + Ni(Me₂amd)₂. It starts from a rebuilt surface, 0.07 eV below the prepared one in r²SCAN+rVV10, in which the Ni atom has moved 2.9 Å and has 4 Cl as neighbours. In r²SCAN+rVV10 another spin of the surface lies within 0.3 eV, which the other methods didn't calculate and may prefer. With 2 Me₂amd, the Ni atom has moved 3.6 Å from its place in the rebuilt surface. rev-vdW-DF2 is less sure here.", "r²SCAN+rVV10": 2.66, "HSE06-D3(BJ)": 2.45, "rev-vdW-DF2": 2.45, "RPBE": 0.3}, {"member": "NMe₂", "note": "[Ni with 2 NMe₂] → [vacancy] + Ni(NMe₂)₂. It starts from a rebuilt surface, 0.07 eV below the prepared one in r²SCAN+rVV10, in which the Ni atom has moved 2.9 Å and has 4 Cl as neighbours. With 2 NMe₂, the Ni atom has moved 3.4 Å from its place in the rebuilt surface. The Ni ion's spin changes, on which methods differ much. RPBE and rev-vdW-DF2 are less sure here. Its own record lists a doubt.", "r²SCAN+rVV10": 2.39, "HSE06-D3(BJ)": 2.44, "rev-vdW-DF2": 1.62, "RPBE": 0.05}, {"member": "OCH₃", "note": "[Ni with 2 OCH₃] → [vacancy] + Ni(OCH₃)₂. It starts from a rebuilt surface, 0.07 eV below the prepared one in r²SCAN+rVV10, in which the Ni atom has moved 2.9 Å and has 4 Cl as neighbours. With 2 OCH₃, a form with a ligand on a neighbouring atom may lie lower. rev-vdW-DF2 is less sure here.", "r²SCAN+rVV10": 2.38, "HSE06-D3(BJ)": 2.19, "rev-vdW-DF2": 1.66, "RPBE": 0.49, "ωB97M-V": 2.5}, {"member": "acac", "note": "[Ni with 2 acac] → [vacancy] + Ni(acac)₂. It starts from a rebuilt surface, 0.07 eV below the prepared one in r²SCAN+rVV10, in which the Ni atom has moved 2.9 Å and has 4 Cl as neighbours. With 2 acac, a form with a ligand on a neighbouring atom may lie lower. With 2 acac, the Ni atom has moved 3.7 Å from its place in the rebuilt surface. In r²SCAN+rVV10 another spin of Ni(acac)₂ lies within 0.3 eV, which the other methods didn't calculate and may prefer. The Ni ion's spin changes, on which methods differ much. rev-vdW-DF2 is less sure here.", "r²SCAN+rVV10": 1.77, "HSE06-D3(BJ)": 1.91, "rev-vdW-DF2": 0.76, "RPBE": -0.76, "ωB97M-V": 2.15}, {"member": "hfac", "note": "[Ni with 2 hfac] → [vacancy] + Ni(hfac)₂. It starts from a rebuilt surface, 0.07 eV below the prepared one in r²SCAN+rVV10, in which the Ni atom has moved 2.9 Å and has 4 Cl as neighbours. In r²SCAN+rVV10 another spin of Ni(hfac)₂ lies within 0.3 eV, which the other methods didn't calculate and may prefer. The Ni ion's spin changes, on which methods differ much. rev-vdW-DF2 is less sure here. Its own record lists a doubt.", "r²SCAN+rVV10": 1.64, "HSE06-D3(BJ)": 1.56, "rev-vdW-DF2": 0.51, "RPBE": -1.21, "ωB97M-V": 1.99}]}, {"quantity": "the energy of the whole removal from this site, in eV", "methods_and_checks": ["A model of a step in thermal atomic layer etching. Materials and reagents are varied systematically, so this pair needn't be a known or workable etch. Each value is the energy of its equation's right side less the left, so a large positive one is a very unfavourable step. What isn't in square brackets is a gas. Each gas is the one written molecule, though some would condense or form dimers, as those of Al and Ga do strongly. Plane-wave PAW DFT, with no zero-point terms. Learned potentials proposed the structures, r²SCAN+rVV10 converged them, and any other method is a single point on those. RPBE has no dispersion term, so can put a state that dispersion binds, as it does a large adsorbed molecule, far too high. This sort missed our check against the temperatures at which chlorosilanes and TiCl₄ begin to etch fluoride powders, which tests only an order. Over 17 cases, the energy of an atom's whole removal from one flat face in r²SCAN+rVV10 put 28 of 38 like pairs (74%) in the measured order, where the mark was 75% and chance gives 50%. Those cases rest on seven slabs, and no other ligand or sort of surface was tested. With two or more ligands on the atom, one search alone can miss a far lower form. "], "members": [{"member": "Br", "note": "[surface] + 2 HBr → [vacancy] + NiBr₂ + 2 HCl. It starts from a rebuilt surface, 0.07 eV below the prepared one in r²SCAN+rVV10, in which the Ni atom has moved 2.9 Å and has 4 Cl as neighbours. RPBE and rev-vdW-DF2 are less sure here.", "r²SCAN+rVV10": 1.23, "HSE06-D3(BJ)": 1.12, "rev-vdW-DF2": 0.71, "ωB97M-V": 1.21}, {"member": "CH₃", "note": "[surface] + 2 CH₄ → [vacancy] + Ni(CH₃)₂ + 2 HCl. It starts from a rebuilt surface, 0.07 eV below the prepared one in r²SCAN+rVV10, in which the Ni atom has moved 2.9 Å and has 4 Cl as neighbours. In r²SCAN+rVV10 another spin of Ni(CH₃)₂ lies within 0.3 eV, which the other methods didn't calculate and may prefer. The Ni ion's spin changes, on which methods differ much. RPBE and rev-vdW-DF2 are less sure here.", "r²SCAN+rVV10": 5.19, "HSE06-D3(BJ)": 5.28, "rev-vdW-DF2": 3.94, "RPBE": 3.24, "ωB97M-V": 5.3}, {"member": "C₂H₅", "note": "[surface] + 2 C₂H₆ → [vacancy] + Ni(C₂H₅)₂ + 2 HCl. It starts from a rebuilt surface, 0.07 eV below the prepared one in r²SCAN+rVV10, in which the Ni atom has moved 2.9 Å and has 4 Cl as neighbours. The Ni ion's spin changes, on which methods differ much. RPBE and rev-vdW-DF2 are less sure here.", "r²SCAN+rVV10": 4.52, "HSE06-D3(BJ)": 4.82, "rev-vdW-DF2": 3.41, "RPBE": 2.95, "ωB97M-V": 4.88}, {"member": "H", "note": "[surface] + 2 H₂ → [vacancy] + NiH₂ + 2 HCl. It starts from a rebuilt surface, 0.07 eV below the prepared one in r²SCAN+rVV10, in which the Ni atom has moved 2.9 Å and has 4 Cl as neighbours. In r²SCAN+rVV10 another spin of NiH₂ lies within 0.3 eV, which the other methods didn't calculate and may prefer. RPBE and rev-vdW-DF2 are less sure here. Its own record lists a doubt.", "r²SCAN+rVV10": 4.63, "HSE06-D3(BJ)": 4.31, "rev-vdW-DF2": 4.07, "RPBE": 2.97, "ωB97M-V": 4.32}, {"member": "I", "note": "[surface] + 2 HI → [vacancy] + NiI₂ + 2 HCl. It starts from a rebuilt surface, 0.07 eV below the prepared one in r²SCAN+rVV10, in which the Ni atom has moved 2.9 Å and has 4 Cl as neighbours. RPBE and rev-vdW-DF2 are less sure here.", "r²SCAN+rVV10": 1.04, "HSE06-D3(BJ)": 0.96, "rev-vdW-DF2": 0.49, "ωB97M-V": 1.12}, {"member": "Me₂amd", "note": "[surface] + 2 H(Me₂amd) → [vacancy] + Ni(Me₂amd)₂ + 2 HCl. It starts from a rebuilt surface, 0.07 eV below the prepared one in r²SCAN+rVV10, in which the Ni atom has moved 2.9 Å and has 4 Cl as neighbours. The Ni ion's spin changes, on which methods differ much. RPBE and rev-vdW-DF2 are less sure here.", "r²SCAN+rVV10": 1.86, "HSE06-D3(BJ)": 2.01, "rev-vdW-DF2": 0.95, "ωB97M-V": 2.02}, {"member": "NMe₂", "note": "[surface] + 2 HNMe₂ → [vacancy] + Ni(NMe₂)₂ + 2 HCl. It starts from a rebuilt surface, 0.07 eV below the prepared one in r²SCAN+rVV10, in which the Ni atom has moved 2.9 Å and has 4 Cl as neighbours. The Ni ion's spin changes, on which methods differ much. RPBE and rev-vdW-DF2 are less sure here. Its own record lists a doubt.", "r²SCAN+rVV10": 3.25, "HSE06-D3(BJ)": 3.47, "rev-vdW-DF2": 2.05, "RPBE": 1.52, "ωB97M-V": 3.63}, {"member": "OCH₃", "note": "[surface] + 2 CH₃OH → [vacancy] + Ni(OCH₃)₂ + 2 HCl. It starts from a rebuilt surface, 0.07 eV below the prepared one in r²SCAN+rVV10, in which the Ni atom has moved 2.9 Å and has 4 Cl as neighbours. RPBE and rev-vdW-DF2 are less sure here.", "r²SCAN+rVV10": 2.95, "HSE06-D3(BJ)": 3.0, "rev-vdW-DF2": 2.12, "RPBE": 1.4, "ωB97M-V": 3.08}, {"member": "acac", "note": "[surface] + 2 Hacac → [vacancy] + Ni(acac)₂ + 2 HCl. It starts from a rebuilt surface, 0.07 eV below the prepared one in r²SCAN+rVV10, in which the Ni atom has moved 2.9 Å and has 4 Cl as neighbours. In r²SCAN+rVV10 another spin of Ni(acac)₂ lies within 0.3 eV, which the other methods didn't calculate and may prefer. The Ni ion's spin changes, on which methods differ much. RPBE and rev-vdW-DF2 are less sure here.", "r²SCAN+rVV10": 0.83, "HSE06-D3(BJ)": 1.14, "ωB97M-V": 0.99}, {"member": "hfac", "note": "[surface] + 2 Hhfac → [vacancy] + Ni(hfac)₂ + 2 HCl. It starts from a rebuilt surface, 0.07 eV below the prepared one in r²SCAN+rVV10, in which the Ni atom has moved 2.9 Å and has 4 Cl as neighbours. In r²SCAN+rVV10 another spin of Ni(hfac)₂ lies within 0.3 eV, which the other methods didn't calculate and may prefer. The Ni ion's spin changes, on which methods differ much. RPBE and rev-vdW-DF2 are less sure here. Its own record lists a doubt.", "r²SCAN+rVV10": 0.61, "HSE06-D3(BJ)": 0.96, "rev-vdW-DF2": -0.04, "ωB97M-V": 0.86}]}, {"quantity": "the energy of the whole removal from the bulk crystal, in eV", "methods_and_checks": ["A model of a step in thermal atomic layer etching. Materials and reagents are varied systematically, so this pair needn't be a known or workable etch. Each value is the energy of its equation's right side less the left, so a large positive one is a very unfavourable step. What isn't in square brackets is a gas. Each gas is the one written molecule, though some would condense or form dimers, as those of Al and Ga do strongly. Plane-wave PAW DFT, with no zero-point terms. Learned potentials proposed the structures, r²SCAN+rVV10 converged them, and any other method is a single point on those. RPBE has no dispersion term, so can put a state that dispersion binds, as it does a large adsorbed molecule, far too high. This sort missed our check against the temperatures at which chlorosilanes and TiCl₄ begin to etch fluoride powders, which tests only an order. Over 17 cases, the energy of an atom's whole removal from one flat face in r²SCAN+rVV10 put 28 of 38 like pairs (74%) in the measured order, where the mark was 75% and chance gives 50%. Those cases rest on seven slabs, and no other ligand or sort of surface was tested. With two or more ligands on the atom, one search alone can miss a far lower form. "], "members": [{"member": "Br", "note": "[Ni's share of the crystal] + 2 HBr → NiBr₂ + 2 HCl.", "r²SCAN+rVV10": 2.3, "HSE06-D3(BJ)": 2.24, "rev-vdW-DF2": 1.71, "RPBE": 0.55, "ωB97M-V": 2.34}, {"member": "CH₃", "note": "[Ni's share of the crystal] + 2 CH₄ → Ni(CH₃)₂ + 2 HCl. In r²SCAN+rVV10 another spin of Ni(CH₃)₂ lies within 0.3 eV, which the other methods didn't calculate and may prefer. The Ni ion's spin changes, on which methods differ much.", "r²SCAN+rVV10": 6.26, "HSE06-D3(BJ)": 6.4, "rev-vdW-DF2": 4.94, "RPBE": 3.99, "ωB97M-V": 6.43}, {"member": "C₂H₅", "note": "[Ni's share of the crystal] + 2 C₂H₆ → Ni(C₂H₅)₂ + 2 HCl. The Ni ion's spin changes, on which methods differ much.", "r²SCAN+rVV10": 5.59, "HSE06-D3(BJ)": 5.94, "rev-vdW-DF2": 4.41, "RPBE": 3.71, "ωB97M-V": 6.01}, {"member": "H", "note": "[Ni's share of the crystal] + 2 H₂ → NiH₂ + 2 HCl. In r²SCAN+rVV10 another spin of NiH₂ lies within 0.3 eV, which the other methods didn't calculate and may prefer. Its own record lists a doubt.", "r²SCAN+rVV10": 5.7, "HSE06-D3(BJ)": 5.43, "rev-vdW-DF2": 5.07, "RPBE": 3.73, "ωB97M-V": 5.45}, {"member": "I", "note": "[Ni's share of the crystal] + 2 HI → NiI₂ + 2 HCl.", "r²SCAN+rVV10": 2.11, "HSE06-D3(BJ)": 2.08, "rev-vdW-DF2": 1.49, "RPBE": 0.32, "ωB97M-V": 2.25}, {"member": "Me₂amd", "note": "[Ni's share of the crystal] + 2 H(Me₂amd) → Ni(Me₂amd)₂ + 2 HCl. The Ni ion's spin changes, on which methods differ much.", "r²SCAN+rVV10": 2.93, "HSE06-D3(BJ)": 3.13, "rev-vdW-DF2": 1.95, "RPBE": 1.41, "ωB97M-V": 3.14}, {"member": "NMe₂", "note": "[Ni's share of the crystal] + 2 HNMe₂ → Ni(NMe₂)₂ + 2 HCl. The Ni ion's spin changes, on which methods differ much. Its own record lists a doubt.", "r²SCAN+rVV10": 4.32, "HSE06-D3(BJ)": 4.59, "rev-vdW-DF2": 3.05, "RPBE": 2.28, "ωB97M-V": 4.76}, {"member": "OCH₃", "note": "[Ni's share of the crystal] + 2 CH₃OH → Ni(OCH₃)₂ + 2 HCl.", "r²SCAN+rVV10": 4.02, "HSE06-D3(BJ)": 4.12, "rev-vdW-DF2": 3.12, "RPBE": 2.16, "ωB97M-V": 4.2}, {"member": "acac", "note": "[Ni's share of the crystal] + 2 Hacac → Ni(acac)₂ + 2 HCl. In r²SCAN+rVV10 another spin of Ni(acac)₂ lies within 0.3 eV, which the other methods didn't calculate and may prefer. The Ni ion's spin changes, on which methods differ much.", "r²SCAN+rVV10": 1.9, "HSE06-D3(BJ)": 2.26, "rev-vdW-DF2": 1.15, "RPBE": 0.58, "ωB97M-V": 2.11}, {"member": "hfac", "note": "[Ni's share of the crystal] + 2 Hhfac → Ni(hfac)₂ + 2 HCl. In r²SCAN+rVV10 another spin of Ni(hfac)₂ lies within 0.3 eV, which the other methods didn't calculate and may prefer. The Ni ion's spin changes, on which methods differ much. Its own record lists a doubt.", "r²SCAN+rVV10": 1.68, "HSE06-D3(BJ)": 2.08, "rev-vdW-DF2": 0.96, "RPBE": 0.42, "ωB97M-V": 1.99}], "agreement": {"margin": 0.03, "all methods but RPBE": {"on_each_member's_sign": {"agree": 10, "disagree": 0}, "on_each_pair's_order": {"agree": 39, "disagree": 4, "too_close_to_tell": 2}}, "all methods": {"on_each_member's_sign": {"agree": 10, "disagree": 0}, "on_each_pair's_order": {"agree": 39, "disagree": 5, "too_close_to_tell": 1}}, "HSE06-D3(BJ) against r²SCAN+rVV10": {"on_each_member's_sign": {"agree": 10, "disagree": 0}, "on_each_pair's_order": {"agree": 41, "disagree": 2, "too_close_to_tell": 2}, "mean_difference": 0.146, "mean_absolute_difference_as_percent_of_the_mean_size": 5.9, "mean_absolute_difference_in_changes_between_members_as_percent_of_their_mean_size": 12.4}, "rev-vdW-DF2 against r²SCAN+rVV10": {"on_each_member's_sign": {"agree": 10, "disagree": 0}, "on_each_pair's_order": {"agree": 43, "disagree": 2}, "mean_difference": -0.896, "mean_absolute_difference_as_percent_of_the_mean_size": 24.3, "mean_absolute_difference_in_changes_between_members_as_percent_of_their_mean_size": 16.0}, "ωB97M-V against r²SCAN+rVV10": {"on_each_member's_sign": {"agree": 10, "disagree": 0}, "on_each_pair's_order": {"agree": 44, "disagree": 1}, "mean_difference": 0.187, "mean_absolute_difference_as_percent_of_the_mean_size": 6.4, "mean_absolute_difference_in_changes_between_members_as_percent_of_their_mean_size": 10.7}, "RPBE against r²SCAN+rVV10": {"on_each_member's_sign": {"agree": 10, "disagree": 0}, "on_each_pair's_order": {"agree": 41, "disagree": 2, "too_close_to_tell": 2}, "mean_difference": -1.77, "mean_absolute_difference_as_percent_of_the_mean_size": 48.0, "mean_absolute_difference_in_changes_between_members_as_percent_of_their_mean_size": 18.2}}}]}